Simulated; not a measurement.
{"formula": "CuCrTiSe4", "space_group": "Imma", "property": "orbital make-up of the electronic states", "method": {"name": "r²SCAN, with Löwdin's projections of the states", "program": "our DFT code", "known_error": "In our tests on 61 crystals, our DFT code and VASP agreed within 0.05 eV on a centre and 1 point on a share nine times in ten, but another choice of orbitals often changes a share by 10 to 60% of itself, and typically moves a centre by 0.1 eV, or by 0.3 for an early metal's d and 0.7 for a metal's p."}, "notes": ["Our DFT code projects the states on free atoms' orbitals, made orthogonal by Löwdin's method, and our own script averages over energy, so counts and shares are approximate.", "A shell's centre is the mean energy of the middle 80% of its filled states, over all its element's atoms, and its marks are the means around their 10% and 90% points. Its count includes its share of the bonds, so a formally empty shell has one too.", "Energies are from the Fermi level, and states are counted down to −12 eV, or −17 for Cr 3d, Ti 3d and Se 4p. A shell may have gaps between its marks, so its centre is a mean and needn't be a level. Weight in a distant band can pull a mark far out, and the centre too.", "Densities of states are of both spins, and are converged to about 5%, except beside narrow peaks and in dips. Those at the Fermi level are averaged over about 0.1 eV, so beside a steep edge they take in its tail.", "The rest of the states lies in shells that aren't named, such as most elements' outer s, or in no orbital, as between the atoms. Most metals' empty p shells aren't projected on, so their neighbours' counts and shares take in part of that weight.", "These states are calculated without spin–orbit coupling, which would split Se 4p.", "The remaining notes are on the crystal's structure and ground state.", "r²SCAN can give a metal moments that are too large, or that the real one lacks, and can choose the wrong order."], "caution": "The crystal's structure or ground state is in some doubt; see the notes after the results.", "values": {"filled_shells": {"Cu 3d": {"electrons_per_atom": 9.7, "centre_eV": -2.33, "lower_mark_eV": -3.9, "upper_mark_eV": -1.2}, "Cr 3d": {"electrons_per_atom": 4.7, "centre_eV": -2.55, "lower_mark_eV": -5.0, "upper_mark_eV": -1.2}, "Ti 3d": {"electrons_per_atom": 2.6, "centre_eV": -3.08, "lower_mark_eV": null, "upper_mark_eV": -1.0}, "Se 4p": {"electrons_per_atom": 4.7, "centre_eV": -3.48, "lower_mark_eV": -5.4, "upper_mark_eV": -1.3}}, "states_at_the_fermi_level_per_eV_per_atom": 0.071, "mean_states_per_eV_per_atom_in_ranges_from_the_fermi_level": {"−1.5 to 0 eV": 0.55, "−0.3 to 0 eV": 0.084, "0 to 0.3 eV": 0.19, "0 to 1.5 eV": 0.65}, "shares_at_the_fermi_level_percent": {"Ti 3d": 49, "Se 4p": 33, "Cu 3d": 9, "Cr 3d": 3, "the rest": 5}, "states_at_the_fermi_level_per_eV_per_atom_of_its_element": {"Cu 3d": 0.046, "Cr 3d": 0.017, "Ti 3d": 0.25, "Se 4p": 0.04}}, "structure": {"cell": {"a": 7.321, "b": 7.491, "c": 10.461}, "sites": [["Cu", "4e", 0, 0.25, 0.6251], ["Cr", "4a", 0, 0, 0], ["Ti", "4c", 0.25, 0.25, 0.25], ["Se", "8h", 0, 0.0096, 0.2441], ["Se", "8i", 0.2354, 0.25, 0.0057]], "relaxed_in": "r²SCAN", "starting_structure": "a calculated one from the Materials Project"}, "ground_state": {"method": "r²SCAN", "program": "our DFT code", "energy_above_hull_meV_per_atom": 0, "magnetic_order": "antiferromagnetic"}, "notes_on_the_results": {"notes": ["Part of Ti 3d lies far down, among the s bands, which pull its lower mark down to −7.3 eV, so that isn't given as a value.", "Within 1.5 eV of the Fermi level the density of states, per eV and atom and averaged over about 0.1 eV, is highest (1.30) at the lower end of that range. Within 1.5 eV of the Fermi level it is lowest (0.053) at −0.05 eV.", "The remaining notes are on the crystal's structure and ground state.", "The ground state's bands, in r²SCAN, touch or overlap only slightly, and that functional can close a real gap."]}, "run_times": {"this_property": ["Our DFT code, r²SCAN single point with density of states (28 atoms, 100 k-points, 567-point k-mesh for the density of states, spin-polarised): 3.4 min on 16 vCPUs (AMD EPYC)."]}}